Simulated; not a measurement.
{"reaction": "[ZnH(vinyl)]2 → 2 ZnH(vinyl)", "what": "Splitting the dimer of hydrido(vinyl)zinc, in the gas", "ligands": {"vinyl": "vinyl"}, "about": "Each species is calculated as one uncharged molecule in vacuum, in its lowest form found, whatever its form in a real solid, liquid or vapour. Molecules are chosen to fill series, and some have never been made.", "series": ["Splitting the dimer of Zn(vinyl)Z, in the gas", "Splitting the dimer of ZnHZ, in the gas"], "method": {"program": "The DFT code, in Gaussian basis sets, with all electrons and scalar relativity (X2C).", "structures": "Shapes, conformers and spins were searched with the learned potential OrbMol-v2. The lowest few of each spin were then relaxed in PBE0-D3(BJ), which also gave the harmonic vibrations. That used x2c-TZVPPall on C and H, and the energies' basis on other atoms.", "energies": "Single points on those structures, each with a search for lower electronic states, in x2c-TZVPPall (quadruple zeta from K on) with added diffuse functions, and with no counterpoise correction. Open shells are unrestricted, and so is a singlet where that lowers it. Each species has the spin that is lowest in ωB97M-V, which is the main method. ωB97M(2) is a double hybrid.", "CCSD(T)": "On restricted Hartree–Fock orbitals, in x2c-TZVPPall, plus MP2's change on going to x2c-QZVPPall with added diffuse functions. Hf to Hg instead have cc-pwCVTZ-PP and cc-pwCVQZ-PP, with core potentials. The valence is correlated, with any shells just under it, and the rest is frozen. It isn't extrapolated to a complete basis.", "thermal_terms": "An ideal gas at 1 bar, of rigid rotors with PBE0-D3(BJ)'s unscaled harmonic vibrations. The entropy of modes under about 100 cm⁻¹ is damped by Grimme's formula. Only one conformer counts, so entropies and free energies of floppy molecules are rough. All the methods share these terms, and the spin–orbit shift.", "charges_and_bond_orders": "Intrinsic charges and spin populations come from the DFT code's own form of intrinsic atomic orbitals, and bond orders are Wiberg–Mayer indices in similar orbitals.", "spin_orbit_coupling": "Only degenerate radicals' first-order lowering is counted, from their PBE0 orbitals, or for a free atom from the DFT code's built-in PBE atom."}, "check_against_measurements": "This reaction counts as unchecked, as the check had too few cases like it. On 20 measured enthalpies of splitting dimers (halides of Li, Na, K, Al, Ga, In, Sn and Fe, and Al2Me6), ωB97M-V is off by a mean of 5 kJ/mol (3.1%), and passes the marks that were set beforehand.", "check_of_the_search": "Of 139 random reactions that were searched again, with 2.5 times the effort and other random starts, 0 of 263 species and 2 of 32 saddles came out over 4 kJ/mol lower. The largest fall in a barrier was 41 kJ/mol (13%). The reaction enthalpies moved by a mean of 0.1 kJ/mol (0.04%). That leaves out 1 whose repeat hadn't ended.", "products_less_reactants": {"enthalpy_at_298_K_kJ_per_mol": {"ωB97M-V": 35.7, "PBE0-D3(BJ)": 40.7, "r²SCAN-D4": 46.0, "ωB97M(2)": 39.9, "CCSD(T)": 46.3}, "agreement": "The 5 values agree on its sign. They span 11 kJ/mol, or 30% of ωB97M-V's.", "its_parts_kJ_per_mol": {"ωB97M-V electronic energy": 40.3, "spin–orbit shift": 0.0, "PBE0-D3(BJ) zero-point energy": -3.3, "heating to 298 K": -1.3}, "PBE0-D3(BJ)_entropy_at_298_K_J_per_mol_K": 149, "ωB97M-V_Gibbs_energy_at_1_bar_kJ_per_mol": {"298 K": -9, "500 K": -42, "700 K": -74}, "D3(BJ)_dispersion's_part_of_PBE0's_value_kJ_per_mol": 13.2}, "ceilings_on_the_rate": {"method": "A rough ceiling, as no path was searched: the equilibrium constant, times the rate at which the two products would rejoin if every collision of hard spheres 5 Å across did so, and at most kT/h. A barrier to rejoining, a change of spin or the need to line up makes the real rate lower, perhaps by powers of ten. It's the forward rate alone, in the high-pressure limit, so a small molecule at a reactor's pressure can be far slower, and a surface far faster. The rates aren't checked against measurements, and an error of 10 kJ/mol changes one 8-fold at 300 °C. The methods share their entropies, whose error can be tenfold too, and isn't in the spread.", "200 °C": {"log10_of_the_rate_per_s": {"ωB97M-V": 13.0, "PBE0-D3(BJ)": 13.0, "r²SCAN-D4": 12.4, "ωB97M(2)": 13.0, "CCSD(T)": 12.4}, "spread_across_methods_in_powers_of_ten": 0.6, "at the cap that kT/h sets": ["ωB97M-V", "PBE0-D3(BJ)", "ωB97M(2)"]}, "300 °C": "In every method it's at the cap that kT/h sets, 10^13.1 per s, so the energies don't limit it.", "400 °C": "In every method it's at the cap that kT/h sets, 10^13.1 per s, so the energies don't limit it."}, "species": [{"species": "[ZnH(vinyl)]2", "name": "hydrido(vinyl)zinc dimer", "formula": "C4H8Zn2", "spin": "singlet", "starts_relaxed": {"by the learned potential": 64, "by DFT, until clearly higher": 5}, "in_PBE0-D3(BJ)": {"bonds_to_the_centre": [{"ligand": "H", "count": 1, "binds": "bridging", "distances_Å": {"Zn–H": [1.595, 1.966]}, "sum_of_those_bonds'_orders": 0.47, "ligand's_intrinsic_charge_e": -0.61}, {"ligand": "vinyl", "count": 1, "distances_Å": {"Zn–C": 1.917}, "bond_order": 0.55, "relaxed_force_constant_N_per_m": 240, "ligand's_intrinsic_charge_e": -0.58}, {"ligand": "H", "count": 1, "distances_Å": {"Zn–H": 1.525}, "bond_order": 0.57, "relaxed_force_constant_N_per_m": 220, "ligand's_intrinsic_charge_e": -0.5}, {"ligand": "vinyl", "count": 1, "binds": "bridging", "distances_Å": {"Zn–C": [1.98, 2.485]}, "sum_of_those_bonds'_orders": 0.47, "ligand's_intrinsic_charge_e": -0.67}], "angles_degrees": {"C–Zn–C": [113], "C–Zn–H": [89, 157]}, "distance_between_the_centres_Å": 2.698, "bond_order_between_the_centres": 0.0, "centre's_charge_e": {"intrinsic": 1.2, "Bader": 0.84}, "dipole_moment_D": 1.64, "highest_filled_level_eV": -7.54, "orbital_gap_eV": 5.84, "zero_point_energy_kJ_per_mol": 254.3, "entropy_at_298_K_J_per_mol_K": 422, "strongest_harmonic_infrared_bands_[cm⁻¹,km/mol]": [[481, 186], [571, 128], [884, 220], [1662, 270], [1947, 179]], "atoms_Å": "Zn 0.000 0.000 0.000; H 0.121 0.613 -1.467; C -0.217 -1.115 2.635; C -0.223 0.000 1.904; H -0.343 -1.104 3.715; H -0.083 -2.097 2.190; H -0.358 0.935 2.445; Zn 1.127 -0.859 -2.296; H 1.718 -0.324 -3.597; C -0.584 -2.570 -0.664; C 0.682 -2.208 -0.916; H -0.850 -3.392 -0.003; H -1.435 -2.067 -1.126; H 1.446 -2.785 -0.395"}}, {"species": "ZnH(vinyl)", "name": "hydrido(vinyl)zinc", "formula": "C2H4Zn", "spin": "singlet", "starts_relaxed": {"by the learned potential": 32, "by DFT, until clearly higher": 3}, "in_PBE0-D3(BJ)": {"bonds_to_the_centre": [{"ligand": "H", "count": 1, "distances_Å": {"Zn–H": 1.522}, "bond_order": 0.56, "relaxed_force_constant_N_per_m": 224, "ligand's_intrinsic_charge_e": -0.51}, {"ligand": "vinyl", "count": 1, "distances_Å": {"Zn–C": 1.914}, "bond_order": 0.48, "relaxed_force_constant_N_per_m": 244, "ligand's_intrinsic_charge_e": -0.6}], "angles_degrees": {"C–Zn–H": [179]}, "centre's_charge_e": {"intrinsic": 1.11, "Bader": 0.79}, "dipole_moment_D": 0.44, "highest_filled_level_eV": -7.65, "orbital_gap_eV": 6.77, "zero_point_energy_kJ_per_mol": 125.5, "entropy_at_298_K_J_per_mol_K": 286, "strongest_harmonic_infrared_bands_[cm⁻¹,km/mol]": [[487, 63], [545, 103], [575, 33], [994, 40], [1959, 206]], "atoms_Å": "Zn 0.000 0.000 0.000; H -0.343 -0.330 1.446; C 1.506 1.167 -2.154; C 0.452 0.425 -1.811; H 1.746 1.394 -3.191; H 2.189 1.589 -1.421; H -0.162 0.057 -2.633"}}], "notes_on_the_results": {"remarks": ["The dimer is bridged by 1 H and 1 vinyl."]}, "run_times": ["search over shapes, conformers and spins, with the learned potential OrbMol-v2, 2 runs (7 to 14 atoms): 30 to 131 s each on 4 vCPUs (AMD EPYC).", "PBE0-D3(BJ) relaxations and vibrations, in the DFT code (14 atoms): 953 s on 8 vCPUs (AMD EPYC).", "single points in four functionals, with PBE0's charges and bond orders, in the DFT code (14 atoms): 109 s on 8 vCPUs (AMD EPYC).", "PBE0-D3(BJ) relaxations and vibrations, in the DFT code (7 atoms): 75 s on 4 vCPUs (AMD EPYC).", "single points in four functionals, with PBE0's charges and bond orders, in the DFT code (7 atoms): 37 s on 4 vCPUs (AMD EPYC).", "CCSD(T) in a triple-zeta basis, and MP2 in a quadruple-zeta one, in the DFT code (14 atoms): 306 s on 16 vCPUs (AMD EPYC).", "CCSD(T) in a triple-zeta basis, and MP2 in a quadruple-zeta one, in the DFT code (7 atoms): 27 s on 8 vCPUs (AMD EPYC)."]}